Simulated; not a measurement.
{"formula": "LaHfZrIr2", "space_group": "I-4m2", "property": "plasma frequency and Fermi velocity", "method": {"name": "r²SCAN", "program": "The DFT code and BoltzTraP2 26.3.1", "known_error": "In our tests on 28 metals, its plasma frequencies missed the measured ones by 13% in the median and were mostly too high, most of all in the magnets Fe and FeSn, at 1.7 and 2.6 times the measured."}, "notes": ["BoltzTraP2 interpolated the bands from 1183 irreducible k-points. The sums over the Fermi surface are at 300 K, without spin–orbit coupling. The plasma frequency is Drude's, unscreened. All electrons are taken to have one mean free path λ, which isn't calculated. Correlations that make electrons heavier are left out."], "values": {"plasma_frequency_eV": 3.53, "rms_fermi_velocity_1e5_m_per_s": 3.85, "resistivity_times_mean_free_path_1e-16_ohm_m2": 16.0, "lowest_plasma_frequency_eV": 3.02, "highest_plasma_frequency_eV": 3.76, "resistivity_times_mean_free_path_along_best_axis_1e-16_ohm_m2": 14.4, "resistivity_times_mean_free_path_along_worst_axis_1e-16_ohm_m2": 20.8}, "structure": {"cell": {"a": 4.536, "c": 10.994}, "sites": [["La", "2a", 0, 0, 0], ["Hf", "2c", 0, 0.5, 0.25], ["Zr", "2d", 0, 0.5, 0.75], ["Ir", "4e", 0, 0, 0.3805]], "relaxed_in": "r²SCAN", "starting_structure": "a calculated one from the Alexandria database"}, "ground_state": {"method": "r²SCAN", "program": "dft", "energy_above_hull_meV_per_atom": 1, "magnetic_order": "none"}, "notes_on_the_results": {"notes": ["The plasma frequency is 3.76 eV in the ab plane and 3.02 along c, with a root mean square of 3.53. On their own k-mesh, these sums have 0.73 states per eV and atom at the Fermi level.", "The resistivity times λ is 14.4 × 10⁻¹⁶ Ω m² in the ab plane and 20.8 along c, with a harmonic mean of 16.0."]}, "run_times": {"this_property": ["r²SCAN single point with band energies, 5 runs (5 atoms, 400 k-points): from 12 s (bands at 66 k-points) to 39 s (bands at 320 k-points) on 4 vCPUs (AMD EPYC), summing to 2.4 min.", "r²SCAN single point with band energies, 2 runs (5 atoms, 400 k-points): 14 s (bands at 399 k-points) and 23 s (bands at 1,183 k-points) on 16 vCPUs (AMD EPYC).", "BoltzTraP2, band interpolation and Boltzmann transport, 4 runs (5 atoms): from 4 s (4 bands, 66 irreducible k-points) to 13 s (5 bands, 1,183 irreducible k-points) on 4 vCPUs (AMD EPYC), summing to 26 s.", "Together these used 21 vCPU-minutes."]}}